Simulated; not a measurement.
{"formula": "NaBa3BiO6", "space_group": "R-3c", "property": "spin–orbit splittings at the band edges", "method": {"name": "r²SCAN with spin–orbit coupling", "program": "dft", "known_error": "In our tests on 11 semiconductors with no atom heavier than tellurium, r²SCAN's split-off energies were typically 5% under the measured ones (in Carrier and Wei, arXiv:cond-mat/0403409), while its gaps are usually too narrow, and its spin splittings have had only one test against measurement (Sakano et al., arXiv:1205.3005)."}, "notes": ["The bands, and so the gap, were made self-consistent with spin–orbit coupling, with no atom moved.", "The crystal has an inversion, which with time reversal keeps every level twofold, so no band's spins are split.", "Coordinates of k are in the reciprocal axes of the conventional cell.", "The remaining notes are on the crystal's structure and ground state.", "The gap in r²SCAN is typically 20 to 30% too narrow, by our tests."], "structure": {"cell": {"a": 10.432, "c": 12.121}, "sites": [["Na", "6a", 0, 0, 0.25], ["Ba", "18e", 0.3504, 0, 0.25], ["Bi", "6b", 0, 0, 0], ["O", "36f", 0.0214, 0.1753, 0.3972]], "relaxed_in": "r²SCAN", "starting_structure": "a calculated one from the Materials Project"}, "values": {"r²SCAN_gap_without_the_coupling_eV": 2.54, "r²SCAN_gap_with_the_coupling_eV": 2.57, "valence_top_at": "zone-boundary point k = (0.5, 0.5, 0)", "conduction_bottom_at": "Γ", "valence_spin_splitting_meV": 0, "valence_spin_splitting_coefficient_α_eV_Å": 0, "conduction_spin_splitting_meV": 0, "conduction_spin_splitting_coefficient_α_eV_Å": 0}, "ground_state": {"method": "r²SCAN", "program": "dft", "energy_above_hull_meV_per_atom": 0, "magnetic_order": "none"}, "notes_on_the_results": {"notes": ["Without the coupling, neither edge is a threefold level that lies clear of the other bands, so no split-off energy is given."]}, "run_times": {"this_property": ["r²SCAN+SOC single point with band energies (22 atoms, 32 k-points, with a search for the band edges over many further k-points): 19 s on 16 vCPUs (AMD EPYC)."]}}